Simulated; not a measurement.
{"formula": "CaAu3Sn3", "space_group": "P2_1/m", "property": "Mössbauer parameters", "of": {"nucleus": "197Au"}, "method": {"name": "r²SCAN", "program": "dft", "known_error": "Those of linear gold(I) were 11 to 38% too small, and those of square-planar gold(III) up to 1.9 mm/s off, most of all where the measured one is near zero."}, "notes": ["Spin–orbit coupling is left out, which can move the gradients at and beside Au and Sn. In our tests it moved some heavy elements' by next to nothing, and Bi's in Bi₂Se₃ by over half.", "The line was fitted to shifts from −1.47 to +2.45 mm/s, so one outside that range may be further off."], "values": {"sites": {"Au1": {"isomer_shift_mm_per_s": null, "quadrupole_splitting_mm_per_s": 1.92, "Vzz_1e21_V_per_m2": 17.7, "asymmetry": 0.35, "Vzz_axis": "at 78° to its shortest bond (to Sn)"}, "Au2": {"isomer_shift_mm_per_s": null, "quadrupole_splitting_mm_per_s": 2.27, "Vzz_1e21_V_per_m2": 21.4, "asymmetry": 0.05, "Vzz_axis": "at 90° to its shortest bond (to Sn)"}, "Au3": {"isomer_shift_mm_per_s": null, "quadrupole_splitting_mm_per_s": 2.29, "Vzz_1e21_V_per_m2": 21.6, "asymmetry": 0.01, "Vzz_axis": "along c"}}}, "structure": {"cell": {"a": 8.637, "b": 4.687, "c": 9.241, "beta": 117.31}, "sites": [["Ca", "2e", 0.1692, 0.25, 0.3191], ["Au", "2e", 0.0108, 0.25, 0.6023], ["Au", "2e", 0.5826, 0.25, 0.4736], ["Au", "2e", 0.8903, 0.25, 0.9279], ["Sn", "2e", 0.2272, 0.25, 0.9483], ["Sn", "2e", 0.5291, 0.25, 0.751], ["Sn", "2e", 0.7474, 0.25, 0.2791]], "relaxed_in": "r²SCAN", "starting_structure": "a calculated one from the Alexandria database"}, "ground_state": {"method": "r²SCAN", "program": "dft", "energy_above_hull_meV_per_atom": 75, "magnetic_order": "none"}, "notes_on_the_results": {"notes": ["The parameters are for atoms at rest. Velocities are for the γ ray of 77.3 keV. The splitting has the sign of eQVzz, for the ground level's tabulated quadrupole moment Q of +547 mb (Stone, IAEA, INDC(NDS)-0833, 2021). A site's number counts its element's sites in the structure's order.", "At Au1 the isomer shift comes out as +3.65 mm/s.", "At Au2 the isomer shift comes out as +3.52 mm/s.", "At Au3 the isomer shift comes out as +3.79 mm/s.", "By Löwdin's projections in the DFT code, Au1's d orbitals hold 9.69 electrons, and dxy + dx²−y² − (dxz + dyz)/2 − dz² is −0.06, with z along the axis of Vzz; Au2's d orbitals hold 9.67 electrons, and dxy + dx²−y² − (dxz + dyz)/2 − dz² is −0.05, with z along the axis of Vzz; Au3's d orbitals hold 9.67 electrons, and dxy + dx²−y² − (dxz + dyz)/2 − dz² is −0.05, with z along the axis of Vzz. These counts move charge from anions to cations, so they compare only between sites with like neighbours, and to about 0.03 electron. A positive imbalance makes Vzz more positive, but uneven p orbitals, which aren't counted, often outweigh it.", "The isomer shift is against a source in Pt, from the density at the nucleus by a straight line that is fitted to the measured shifts of 12 sites. It misses those by nearly a fifth of their range, so the shift isn't given as a value."]}, "run_times": {"this_property": ["r²SCAN single point with electric field gradients (14 atoms, 540 k-points): 1.9 min on 16 vCPUs (Intel Xeon).", "r²SCAN single point with electric field gradients on a coarser k-mesh as a check (14 atoms, 288 k-points): 3.8 min on 4 vCPUs (Intel Xeon).", "r²SCAN single point (14 atoms, 288 k-points): 43 s on 16 vCPUs (Intel Xeon).", "Together these used 56 vCPU-minutes."]}}